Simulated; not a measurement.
{"formula": "La6In5Ga", "space_group": "Cmmm", "property": "orbital make-up of the electronic states", "method": {"name": "r²SCAN, with Löwdin's projections of the states", "program": "our DFT code", "known_error": "In our tests on 61 crystals, our DFT code and VASP agreed within 0.05 eV on a centre and 1 point on a share nine times in ten, but another choice of orbitals often changes a share by 10 to 60% of itself, and typically moves a centre by 0.1 eV, or by 0.3 for an early metal's d and 0.7 for a metal's p."}, "notes": ["Our DFT code projects the states on free atoms' orbitals, made orthogonal by Löwdin's method, and our own script averages over energy, so counts and shares are approximate.", "A shell's centre is the mean energy of the middle 80% of its filled states, over all its element's atoms, and its marks are the means around their 10% and 90% points. Its count includes its share of the bonds, so a formally empty shell has one too.", "Energies are from the Fermi level, and states are counted down to −12 eV, or −17 for La 5d, In 5s, In 5p, Ga 4s and Ga 4p. A shell may have gaps between its marks, so its centre is a mean and needn't be a level. Weight in a distant band can pull a mark far out, and the centre too.", "Densities of states are of both spins, and are converged to about 5%, except beside narrow peaks and in dips. Those at the Fermi level are averaged over about 0.1 eV, so beside a steep edge they take in its tail.", "The rest of the states lies in shells that aren't named, such as most elements' outer s, or in no orbital, as between the atoms. Most metals' empty p shells aren't projected on, so their neighbours' counts and shares take in part of that weight.", "The d shell of La is wide enough to take in part of the neighbours' states, so its weight in the filled states and at the Fermi level can be too high.", "The f shell of La is empty in the free atom, so its count is mixed in from other states, and its weight in the filled states and at the Fermi level depends much on the projection.", "These states are calculated without spin–orbit coupling, which would split In 5p."], "values": {"filled_shells": {"La 5d": {"electrons_per_atom": 2.2, "centre_eV": -1.77, "lower_mark_eV": -5.4, "upper_mark_eV": -0.3}, "La 4f": {"electrons_per_atom": 0.1, "centre_eV": -0.99, "lower_mark_eV": -3.3, "upper_mark_eV": -0.2}, "In 5s": {"electrons_per_atom": 1.2, "centre_eV": -5.36, "lower_mark_eV": -6.2, "upper_mark_eV": -3.6}, "In 5p": {"electrons_per_atom": 1.9, "centre_eV": -1.47, "lower_mark_eV": -3.6, "upper_mark_eV": -0.4}, "Ga 4s": {"electrons_per_atom": 1.3, "centre_eV": -5.84, "lower_mark_eV": -6.5, "upper_mark_eV": -4.3}, "Ga 4p": {"electrons_per_atom": 2.0, "centre_eV": -1.38, "lower_mark_eV": -3.1, "upper_mark_eV": -0.4}}, "states_at_the_fermi_level_per_eV_per_atom": 0.44, "mean_states_per_eV_per_atom_in_ranges_from_the_fermi_level": {"−1.5 to 0 eV": 0.77, "−0.3 to 0 eV": 0.68, "0 to 0.3 eV": 0.34, "0 to 1.5 eV": 1.22}, "shares_at_the_fermi_level_percent": {"La 5d": 64, "In 5p": 19, "La 4f": 6, "Ga 4p": 4, "In 5s": 3, "Ga 4s": 1, "the rest": 3}, "states_at_the_fermi_level_per_eV_per_atom_of_its_element": {"La 5d": 0.56, "La 4f": 0.056, "In 5s": 0.034, "In 5p": 0.2, "Ga 4s": 0.035, "Ga 4p": 0.23}}, "structure": {"cell": {"a": 5.565, "b": 16.69, "c": 7.832}, "sites": [["La", "4k", 0, 0, 0.2579], ["La", "8n", 0, 0.3379, 0.253], ["In", "2b", 0.5, 0, 0], ["In", "4i", 0, 0.1688, 0], ["In", "4j", 0, 0.1706, 0.5], ["Ga", "2c", 0.5, 0, 0.5]], "relaxed_in": "r²SCAN", "starting_structure": "a calculated one from the Alexandria database"}, "ground_state": {"method": "r²SCAN", "program": "our DFT code", "energy_above_hull_meV_per_atom": 35, "magnetic_order": "none"}, "notes_on_the_results": {"notes": ["Within 1.5 eV of the Fermi level the density of states, per eV and atom and averaged over about 0.1 eV, is highest (2.19) at +0.85 eV. Within 1.5 eV of the Fermi level it is lowest (0.33) at +0.25 eV."]}, "run_times": {"this_property": ["Our DFT code, r²SCAN single point with density of states (12 atoms, 245 k-points, 1,521-point k-mesh for the density of states): 71 s on 16 vCPUs (AMD EPYC)."]}}